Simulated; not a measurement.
{"formula": "Ti4PdAu", "space_group": "P4/mmm", "property": "electric field gradients and quadrupole couplings", "method": {"name": "r²SCAN", "program": "our DFT code", "known_error": "These runs use's own PAW data, which differ from the ground state's."}, "notes": ["The gradients are for atoms at rest. Vzz is the tensor's principal value of largest size. A coupling is the size of eQVzz/h, for the isotope's tabulated quadrupole moment Q (Stone, IAEA, INDC(NDS)-0833, 2021). A site's number counts its element's sites in the structure's order.", "Spin–orbit coupling is left out, which can move the gradients at and beside Au. In our tests it moved some heavy elements' by next to nothing, and Bi's in Bi₂Se₃ by over half."], "caution": "Some of these results are doubtful; see the notes after them.", "values": {"sites": {"Ti1": {"Vzz_1e21_V_per_m2": 1.29, "asymmetry": 0.0, "isotope": "49Ti", "quadrupole_coupling_size_MHz": 7.7, "highest_NQR_line_MHz": 1.65}, "Ti2": {"Vzz_1e21_V_per_m2": 1.25, "asymmetry": 0.0, "isotope": "49Ti", "quadrupole_coupling_size_MHz": 7.49, "highest_NQR_line_MHz": 1.61}, "Pd": {"Vzz_1e21_V_per_m2": -7.16, "asymmetry": 0.0, "isotope": "105Pd", "quadrupole_coupling_size_MHz": 114, "highest_NQR_line_MHz": 34.3}, "Au": {"Vzz_1e21_V_per_m2": -21.5, "asymmetry": 0.0, "Vzz_axis": "along c", "isotope": "197Au", "quadrupole_coupling_size_MHz": 284, "highest_NQR_line_MHz": 142}}}, "structure": {"cell": {"a": 3.071, "c": 10.48}, "sites": [["Ti", "2g", 0, 0, 0.3263], ["Ti", "2h", 0.5, 0.5, 0.1581], ["Pd", "1a", 0, 0, 0], ["Au", "1d", 0.5, 0.5, 0.5]], "relaxed_in": "r²SCAN", "starting_structure": "a calculated one from the Open Quantum Materials Database"}, "ground_state": {"method": "r²SCAN", "program": "our DFT code", "energy_above_hull_meV_per_atom": 38, "magnetic_order": "none"}, "notes_on_the_results": {"notes": ["By Löwdin's projections in our DFT code, Au's d orbitals hold 9.59 electrons, and dxy + dx²−y² − (dxz + dyz)/2 − dz² is 0.00, with z along the axis of Vzz. These counts move charge from anions to cations, so they compare only between sites with like neighbours, and to about 0.03 electron. A positive imbalance makes Vzz more positive, but uneven p orbitals, which aren't counted, often outweigh it.", "The gradient at Pd is what is left of large parts that cancel. In our repeats of gradients over 0.3 × 10²¹ V/m² that passed our other checks, our DFT code's and VASP's sizes differed by over a quarter at 3 of 36 sites of Pd.", "The gradient at Au is less sure than the known error says. Those of linear gold(I) were 11 to 38% too small, and those of square-planar gold(III) up to 1.9 mm/s off, most of all where the measured one is near zero.", "At Ti1, Ti2 and Pd, a coarser mesh of k-points may change the gradient by up to a quarter, or by 0.04 × 10²¹ V/m² where it is small."]}, "run_times": {"this_property": ["Our DFT code, r²SCAN single point with electric field gradients (6 atoms, 3,920 k-points): 34 s on 4 vCPUs (Intel Xeon).", "Our DFT code, r²SCAN single point with electric field gradients on a coarser k-mesh as a check (6 atoms, 1,800 k-points): 23 s on 4 vCPUs (Intel Xeon).", "Our DFT code, r²SCAN single point (6 atoms, 864 k-points): 13 s on 4 vCPUs (AMD EPYC).", "Together these used 4.7 vCPU-minutes."]}}